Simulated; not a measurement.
{"formula": "BaLa4Mn5O15", "space_group": "C2/m", "property": "relaxed structure and formation energy", "method": {"name": "r²SCAN+U (U = 1.7 eV on Mn)", "program": "dft", "known_error": "On oxides and halides with a U in our tests, it missed measured formation enthalpies by 0.03 eV per atom and volumes by 1% on average. Its competing phases and elements may have used any of our builds. Put on one zero, their energies agreed within 0.13 meV per atom in nine of ten, but about one magnetic run in fifty ended in another state."}, "notes": ["A learned potential took the relaxation's first steps, and DFT finished it. No distortion of lower symmetry was looked for, except any that an order of spins or orbitals brings, so the crystal may be unstable against one.", "The hull is built from a list of measured and predicted phases of these elements, in the same method. Most of those were relaxed by a learned potential and then loosely by DFT, which in a few left the potential's cell as it was.", "The energies of the metals with a U, and of O₂, F₂ and Cl₂, each have a shift that is fitted to measured formation enthalpies.", "The states at the Fermi level are averaged over about 0.1 eV.", "A label such as La1 counts that element's sites, in the structure's order.", "The formation energy is relative to bcc Ba, double hcp La, Mn's fitted energy and O₂'s fitted energy.", "r²SCAN+U can choose the wrong magnetic order, or give one to a crystal that really has none."], "caution": "Some of these results are doubtful; see the notes after them.", "structure": {"cell": {"a": 16.58, "b": 5.531, "c": 6.773, "beta": 105.8}, "sites": [["Ba", "2a", 0, 0, 0], ["La", "4i", 0.2008, 0, 0.7973], ["La", "4i", 0.4013, 0, 0.5934], ["Mn", "2c", 0, 0, 0.5], ["Mn", "4i", 0.2013, 0, 0.2997], ["Mn", "4i", 0.3997, 0, 0.1007], ["O", "2b", 0, 0.5, 0], ["O", "4f", 0.25, 0.25, 0.5], ["O", "4i", 0.1038, 0, 0.4088], ["O", "4i", 0.3043, 0, 0.2181], ["O", "8j", 0.0504, 0.2568, 0.6899], ["O", "8j", 0.1587, 0.2546, 0.0976]], "relaxed_in": "r²SCAN+U (U = 1.7 eV on Mn)", "before_relaxation": {"source": "a calculated one from the Alexandria database", "space_group": "C2/m", "cell": {"a": 16.771, "b": 5.59, "c": 6.864, "beta": 105.88}, "sites": [["Ba", "2a", 0, 0, 0], ["La", "4i", 0.2021, 0, 0.7954], ["La", "4i", 0.402, 0, 0.5855], ["Mn", "2c", 0, 0, 0.5], ["Mn", "4i", 0.2018, 0, 0.2994], ["Mn", "4i", 0.3997, 0, 0.1005], ["O", "2b", 0, 0.5, 0], ["O", "4f", 0.25, 0.25, 0.5], ["O", "4i", 0.1042, 0, 0.4097], ["O", "4i", 0.3075, 0, 0.229], ["O", "8j", 0.0491, 0.2586, 0.6888], ["O", "8j", 0.1619, 0.2533, 0.0929]]}}, "values": {"formation_energy_eV_per_atom": -2.911, "energy_above_hull_meV_per_atom": 11, "band_gap_eV": 0.0, "states_at_fermi_level_per_eV_per_atom": 0.08, "unenhanced_sommerfeld_coefficient_mJ_per_K2_per_mol_of_atoms": 0.19, "density_g_per_cm3": 6.71, "volume_Å3_per_atom": 11.95, "magnetic_order": "ferromagnetic", "kind_of_order_is_decided_in_this_method": false, "net_moment_μB_per_formula_unit": 19.0, "dimensions_of_bonding": 3, "is_polar": false, "nearest_neighbours_Å": {"Mn–O": 1.93, "La–O": 2.61, "Ba–O": 2.77}, "neighbours": {"Ba": "12 O at 2.77 to 2.90 Å [BaO₁₂ cuboctahedron]", "La1 and La2": "12 O at 2.61 to 2.90 Å [LaO₁₂ cuboctahedron]", "Mn1, Mn2 and Mn3": "6 O at 1.93 to 1.98 Å [MnO₆ octahedron, angles 86 to 95°]", "O1": "2 Mn at 1.96 Å (180° apart), 2 Ba at 2.77 Å and 2 La at 2.79 Å", "O2 and O4": "2 Mn at 1.93 to 1.95 Å (173 to 180° apart) and 4 La at 2.61 to 2.90 Å", "O3, O5 and O6": "2 Mn at 1.95 to 1.98 Å (172 to 176° apart), 3 La at 2.62 to 2.89 Å and 1 Ba at 2.83 to 2.90 Å"}, "shortest_distances_of_other_pairs_Å": {"La–Mn": 3.33, "Ba–Mn": 3.39, "La–La": 3.82, "Mn–Mn": 3.88, "Ba–La": 3.93}, "lowest_mixture_of_other_formulas": [{"formula": "BaLa3Mn4O12", "space_group": "R-3c", "share_of_atoms": 0.8, "formation_energy_eV_per_atom": -2.9, "structure_is_from": "the Materials Project"}, {"formula": "LaMnO3", "space_group": "Pnma", "share_of_atoms": 0.2, "formation_energy_eV_per_atom": -3.01, "structure_is_from": "the Materials Project"}], "energy_above_that_mixture_meV_per_atom": 11}, "notes_on_the_results": {"notes": ["Through its 12 O, Ba shares faces with 6 La and 8 Mn, and corners with 2 Ba and 10 La. Through its 12 O, La1 shares faces with 1 Ba, 5 La and 8 Mn, and corners with 3 Ba and 9 La. Through its 12 O, La2 shares faces with 2 Ba, 4 La and 8 Mn, and corners with 2 Ba and 10 La. Through their 6 O, Mn1 and Mn3 each share faces with 2 Ba and 6 La, and corners with 6 Mn (Mn–O–Mn 172 to 180°). Through its 6 O, Mn2 shares faces with 1 Ba and 7 La, and corners with 6 Mn (Mn–O–Mn 172 to 180°).", "No other structure of this formula was found to lie lower.", "Occupations of the d shells' natural orbitals, out of 1 for each spin, with U = 1.7 eV on Mn: Mn1, majority 1.00, 0.99 × 2, 0.73, 0.68 and minority 0.21, 0.20, 0.09 × 2, 0.08; Mn2, majority 0.99 × 3, 0.70, 0.69 and minority 0.21 × 2, 0.09 × 2, 0.08; Mn3, majority 1.00, 0.99 × 2, 0.72, 0.71 and minority 0.20 × 2, 0.08 × 3.", "The electrons with a U may settle in several states, and this is the lowest that a search found in this cell.", "The crystal comes out as a metal with its U, which suits insulators: a U favours moments, and an order of charges or orbitals that would open a gap can be missed."]}, "run_times": {"relaxation_and_ground_state": ["The learned potential PET-OMat, first guess at the structure, which DFT may not use (25 atoms): 8 s on 4 vCPUs (Intel Xeon).", "r²SCAN+U single point, 40 runs (spin-polarised): from 12 s (25 atoms, 36 k-points) to 2.2 min (50 atoms, 144 k-points) on 16 vCPUs, summing to 24 min.", "r²SCAN+U single point, 6 runs (25 atoms, 20 k-points, spin-polarised, light settings): 20 to 78 s each on 4 vCPUs (AMD EPYC), summing to 4.0 min.", "r²SCAN+U search for the lowest filling of the orbitals, 2 runs (25 atoms, 9 k-points, spin-polarised, light settings): 32 s to 3.2 min each on 4 vCPUs (AMD EPYC).", "r²SCAN+U search for the lowest filling of the orbitals (50 atoms, 8 k-points, spin-polarised, light settings): 47 s on 16 vCPUs (AMD EPYC).", "r²SCAN+U relaxation, 9 runs (spin-polarised): from 84 s (25 atoms, 147 k-points, 6 steps) to 5.3 min (50 atoms, 80 k-points, 13 steps) on 16 vCPUs (AMD EPYC), summing to 28 min.", "r²SCAN+U single point, 7 runs (50 atoms, spin-polarised): from 21 s (18 k-points) to 2.7 min (180 k-points) on 16 vCPUs (AMD EPYC), summing to 5.5 min.", "r²SCAN+U relaxation (50 atoms, 72 k-points, spin-polarised, 7 steps): 3.5 min on 16 vCPUs (AMD EPYC).", "r²SCAN+U single point with band energies, 3 runs (25 atoms, 324 k-points, spin-polarised): from 50 s (bands at 65 k-points) to 1.7 min (bands at 216 k-points) on 16 vCPUs (AMD EPYC), summing to 3.9 min.", "Together these used 18 vCPU-hours."]}}